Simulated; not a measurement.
{"title": "SiCl₂ leaving (*Si)₂SiCl₂, on Si(100)-(2×1), with one Cl on each dimer atom (after 1 Cl₂)", "sort": "desorption of a product", "process": "chemical etching, by neutral molecules or atoms in a vacuum, with no ions, light or solvent", "equation": "(*Si)₂SiCl₂ → the surface without it + SiCl₂(g)", "notation": "A star marks an atom that is bound to the rest of the solid, a dot a dangling bond, and (g) one molecule or atom in the gas.", "surface": "Si(100)-(2×1), with one Cl on each dimer atom. The surface had already been through (*Si)₂(*SiCl)SiCl + Cl₂(g) → (*Si)₂SiCl₂ + *SiCl₂. Each earlier step gave the lowest such product that a search found, whatever its barrier.", "series": [{"series": "A surface atom desorbs with its end groups (the surface: Si(100)-(2×1), with one Cl on each dimer atom; the site: 1; the atom's end groups: Cl₂; the atom's bonds to the solid: 2; the earlier steps: 1 × Cl₂; what leaves with it: Cl₂)", "what_changes": "the reacting element", "here": "Si"}, {"series": "A surface atom desorbs with its end groups (the surface: Si(100)-(2×1), with one Cl on each dimer atom; the site: 1; the atom's end groups: Cl₂; the atom's bonds to the solid: 2; the earlier steps: 1 × Cl₂; what leaves with it: Cl₂)", "what_changes": "the atom's replaced neighbours", "here": "none"}, {"series": "A surface atom desorbs with its end groups (the atom's end groups: Cl₂; the atom's bonds to the solid: 2; the earlier steps: 1 × Cl₂; what leaves with it: Cl₂)", "what_changes": "the surface and its site", "here": "Si(100)-(2×1), with one Cl on each dimer atom; site 1; (*Si)₂SiCl₂"}, {"series": "A surface atom desorbs with its end groups (the surface: Si(100)-(2×1), with one X on each dimer atom; the site: 1; the atom's end groups: X₂; the atom's bonds to the solid: 2; the earlier steps: 1 × X₂; what leaves with it: X₂)", "what_changes": "the halogen X", "here": "Cl"}], "method": {"slab": "The slab was cut from the bulk crystal, with 7 atomic layers and an H-capped back. The lowest 2 layers and their H are held. For this record DFT relaxed all but the 32 held atoms of the slab's 82 (Si₅₆H₁₆Cl₁₀), in a periodic cell of 10.87 by 10.87 Å at 90° (1.18 nm²) that is 27.5 Å high.", "dft": "Plane-wave PAW DFT, with a cutoff of 510 eV (around which the plane waves fade out), a 2×2 mesh of k-points shifted from Γ by 0.5 and 0.5 of a step, Gaussian smearing of 0.01 eV and a dipole correction. Each gas is one molecule in a box, at the same cutoff. Structures were converged on r²SCAN+rVV10's own forces, to 0.03 eV/Å unless a doubt says otherwise, by our optimiser, in which a learned potential only chooses the next point. Each energy is then a single point with a search for lower electronic states, magnetic ones included. The values in HSE06-D3(BJ), rev-vdW-DF2 and RPBE are such single points on r²SCAN+rVV10's structures, and not those methods' own minima or saddles. RPBE has no dispersion term, so can put a state that dispersion binds, as it does a large adsorbed molecule, far too high.", "search": "Paths were searched with the potential PET-MAD (PET-MAD-S 1.6, learned from r²SCAN without spin), with D3(BJ) added. From 2 choices of reacting atoms it relaxed 285 poses with the bonds half made, tried to climb from 10 of them to saddles, and drove the bonds from 30 other starts, and found 28 paths, repeats included. The choices were of these sorts: directly; with its two neighbours drawn together. 3 of the lowest paths were then tried in DFT. The record gives the lowest, preferring those without side reactions. Each saddle has a negative curvature in DFT, and was followed down on both sides. A lower path, or another reaction altogether, may exist. Beside those counts, a second search from 25 new starts, with another learned potential, offered DFT no further path. The lowest product was also sought by a second search, from new starts.", "zero_point_terms": "They are harmonic, from the vibrations of 11 atoms at and around the reacting bonds, with all the others held."}, "known_errors": ["Against seven measured activation energies of eliminations from silanes, halodisilanes and germanes in the gas, r²SCAN+rVV10 with zero-point terms was off by 0.18 eV on average (8%), and missed our mark on the changes between like reactions (0.28 eV off, or about 100% of their mean size). On those molecules ωB97M-V (7%) and CCSD(T) (5%) met our marks. Taking SiF₂, SiCl₂, GeCl₂ or GeBr₂ out of a whole dimer on a perfect (100) terrace needed about twice the energy that their measured desorption temperatures imply (2.1 eV or 93% more, for an assumed prefactor of 10¹⁴ per second), which missed our mark, so a real face probably loses them by another route.", "In a random 44 steps with a whole barrier, a harder search from another seed moved that by a mean 0.04 eV (3%), and lowered no highest saddle by over 0.05 eV, but in two it found only a barrier 0.3 or 0.5 eV (5 or 48%) higher. Of eight with a partial or stray path, it lowered one by 1.05 eV (75% of those barriers' mean). Of 11 with no barrier, it gave a saddle in one. ", "Energies are electronic ones, extrapolated to no smearing, with no zero-point, thermal or entropy terms and no spin–orbit coupling. They hold for this slab and coverage, and the slab's size wasn't varied for this case.", "A surface that earlier steps prepared may not be in its lowest form. "], "doubts": ["Some of these results are doubtful; see the notes after them."], "reacting_bonds": {"mechanism_searched": "The reacting Si atom and its Cl₂ are drawn away from every atom that holds them.", "site_and_mechanism": "directly", "bonds_to_break": ["Si49–Si41", "Si49–Si48"]}, "outcome": "One saddle was found on the path. The step's largest rise is from the surface before the step to the products apart.", "values": [{"quantity": "barrier", "definition": "The energy of the saddle less that of the surface before the step.", "eV": {"r²SCAN+rVV10": 1.46, "HSE06-D3(BJ)": 1.48, "rev-vdW-DF2": 1.09, "RPBE": 0.53}, "agreement": "The slab's 3 methods with dispersion span 0.39 eV, or 27% of r²SCAN+rVV10's value.", "zero_point_term_to_add_eV": {"r²SCAN+rVV10": -0.07}}, {"quantity": "reverse barrier", "definition": "The energy of the saddle less that of the path's end.", "eV": {"r²SCAN+rVV10": 0.16, "HSE06-D3(BJ)": 0.11, "rev-vdW-DF2": 0.19, "RPBE": 0.63}, "agreement": "The slab's 3 methods with dispersion span 0.08 eV, or 50% of r²SCAN+rVV10's value.", "zero_point_term_to_add_eV": {"r²SCAN+rVV10": 0.01}}, {"quantity": "largest rise", "definition": "Each method's own largest rise from one state to a later one, between the reactants and the products, among the states that it calculated. In r²SCAN+rVV10 it's from the surface before the step to the products apart.", "eV": {"r²SCAN+rVV10": 1.57, "HSE06-D3(BJ)": 1.76, "rev-vdW-DF2": 1.15, "RPBE": 0.53}, "agreement": "The slab's 3 methods with dispersion span 0.61 eV, or 39% of r²SCAN+rVV10's value.", "zero_point_term_to_add_eV": {"r²SCAN+rVV10": -0.1}}, {"quantity": "reaction energy", "definition": "The energy of the products apart less that of the surface before the step. It's negative where the step releases energy. The surface after is the lowest of 2 relaxed forms.", "eV": {"r²SCAN+rVV10": 1.57, "HSE06-D3(BJ)": 1.76, "rev-vdW-DF2": 1.15, "RPBE": -0.36}, "agreement": "The slab's 3 methods with dispersion agree on the sign, and span 0.61 eV, or 39% of r²SCAN+rVV10's value. RPBE, without dispersion, has the opposite sign to r²SCAN+rVV10.", "zero_point_term_to_add_eV": {"r²SCAN+rVV10": -0.1}}, {"quantity": "reaction energy before anything leaves", "definition": "The energy of the path's end less that of the surface before the step.", "eV": {"r²SCAN+rVV10": 1.3, "HSE06-D3(BJ)": 1.37, "rev-vdW-DF2": 0.9, "RPBE": -0.09}, "agreement": "The slab's 3 methods with dispersion agree on the sign, and span 0.47 eV, or 36% of r²SCAN+rVV10's value. RPBE, without dispersion, has the opposite sign to r²SCAN+rVV10.", "zero_point_term_to_add_eV": {"r²SCAN+rVV10": -0.09}}, {"quantity": "desorption energy of what leaves", "definition": "The energy of the products apart less that of the path's end. It includes the surface's relaxation afterwards, and no barrier to it was searched for.", "eV": {"r²SCAN+rVV10": 0.26, "HSE06-D3(BJ)": 0.39, "rev-vdW-DF2": 0.25, "RPBE": -0.27}, "agreement": "The slab's 3 methods with dispersion agree on the sign, and span 0.14 eV, or 54% of r²SCAN+rVV10's value. RPBE, without dispersion, has the opposite sign to r²SCAN+rVV10.", "zero_point_term_to_add_eV": {"r²SCAN+rVV10": -0.01}}], "rate_constants": {"about": "log₁₀ of rates in s⁻¹ over one saddle at one site, by harmonic transition-state theory. Each takes its method's energies, and r²SCAN+rVV10's quantum vibrations of the atoms that the zero-point terms cover, with those under 50 cm⁻¹ raised to that. The spread is that of the methods with dispersion. It isn't the whole error, since tunnelling, other paths, anharmonic motion and the other atoms' entropy are left out. None is given where a barrier is too low for the theory, or from a molecule that the method binds by under 3kT. They haven't been checked against measurements, and aren't rates of growth or etching.", "tables": [{"of": "From the surface before the step over the saddle. The products lie above this saddle, so the whole step can be far slower.", "rates": [{"celsius": 25, "log10_per_second": {"r²SCAN+rVV10": -10.1, "HSE06-D3(BJ)": -10.4, "rev-vdW-DF2": -3.9, "RPBE": 5.6}, "spread_in_decades": 6.5}, {"celsius": 250, "log10_per_second": {"r²SCAN+rVV10": 0.4, "HSE06-D3(BJ)": 0.2, "rev-vdW-DF2": 3.9, "RPBE": 9.3}, "spread_in_decades": 3.7}, {"celsius": 600, "log10_per_second": {"r²SCAN+rVV10": 5.9, "HSE06-D3(BJ)": 5.8, "rev-vdW-DF2": 8.1, "RPBE": 11.3}, "spread_in_decades": 2.3}]}, {"of": "Backwards from the path's end over the saddle.", "rates": [{"celsius": 25, "log10_per_second": {"r²SCAN+rVV10": 8.7, "HSE06-D3(BJ)": 9.5, "rev-vdW-DF2": 8.0, "RPBE": null}, "spread_in_decades": 1.5}, {"celsius": 250, "log10_per_second": {"r²SCAN+rVV10": 9.8, "HSE06-D3(BJ)": 10.3, "rev-vdW-DF2": 9.5, "RPBE": null}, "spread_in_decades": 0.8}, {"celsius": 600, "log10_per_second": {"r²SCAN+rVV10": 10.4, "HSE06-D3(BJ)": 10.7, "rev-vdW-DF2": 10.2, "RPBE": null}, "spread_in_decades": 0.5}]}]}, "notes": ["A separate search over sites and conformers found no product of this equation alone that lies more than 0.05 eV below this path's."], "states": {"about": "All of these are r²SCAN+rVV10's, unless a key names another method. An atom's number is its place in the cell, and a bonded neighbour is any atom within about 1.3 times the sum of the covalent radii, which at a saddle can be a mere contact. Energies count from the surface before the step, with any arriving gas far away. An imaginary wavenumber is from DFT's curvature along a direction that the optimiser's model gave, so its size is a lower limit. Bader's charges are left out where their basins were doubtful, and on a slab with covalent bonds between like atoms, where their signs can mislead. Löwdin's are on another scale, and are too positive by the electrons that their orbitals miss, as their mean shows. A slab's gap and edges are those of the whole thin slab at its k-points, surface states and underside included, so they aren't the material's own. Those points omit Γ, so they can overstate even the slab's gap, and serve only to compare states. Where a molecule has no bound empty level, its LUMO is a state of its box. The dipole is the whole cell's, and is positive where its positive end is on top.", "in_order": [{"state": "the surface before the step", "is": "a minimum", "energy_eV": 0.0, "lengths_Å": {"Si49–Si41": 2.33, "Si49–Si48": 2.41}, "bonded_neighbours_Å": {"Si41": "Si34 2.32, Si49 2.33, Si37 2.37, Si50 2.37", "Si48": "Si36 2.34, Si56 2.37, Si49 2.41, Si33 2.43", "Si49": "Cl73 2.04, Cl81 2.11, Si41 2.33, Si48 2.41"}, "loewdin_charges_e": {"Si41": -0.02, "Si48": 0.0, "Si49": 0.63, "mean of all atoms": 0.04}, "gap_eV": {"r²SCAN+rVV10": 1.61, "HSE06-D3(BJ)": 2.06}, "band_edges_from_the_vacuum_eV": {"r²SCAN+rVV10": {"highest_filled": -6.17, "lowest_empty": -4.56}, "HSE06-D3(BJ)": {"highest_filled": -6.51, "lowest_empty": -4.45}}, "dipole_e_Å": -0.63}, {"state": "the path's start", "is": "a minimum", "energy_eV": 0.0, "lengths_Å": {"Si49–Si41": 2.33, "Si49–Si48": 2.41}}, {"state": "the saddle", "is": "a saddle", "energy_eV": 1.46, "lengths_Å": {"Si49–Si41": 3.35, "Si49–Si48": 4.28}, "imaginary_wavenumber_per_cm": 34, "bonded_neighbours_Å": {"Si41": "Si37 2.37, Si34 2.39, Si50 2.45", "Si48": "Si36 2.36, Si33 2.37, Si56 2.44", "Si49": "Cl73 2.08, Cl81 2.08, Cl82 2.61"}, "loewdin_charges_e": {"Si41": 0.03, "Si48": -0.03, "Si49": 0.56, "mean of all atoms": 0.04}, "gap_eV": {"r²SCAN+rVV10": 0.95, "HSE06-D3(BJ)": 1.28}, "dipole_e_Å": -0.67, "other_bonds_since_the_reactants": "Si49–Cl82 formed"}, {"state": "the path's end", "is": "a minimum", "energy_eV": 1.3, "lengths_Å": {"Si49–Si41": 4.99, "Si49–Si48": 4.66}, "bonded_neighbours_Å": {"Si41": "Si37 2.36, Si34 2.37, Si50 2.47", "Si48": "Si36 2.36, Si33 2.37, Si56 2.48", "Si49": "Cl73 2.08, Cl81 2.08"}, "loewdin_charges_e": {"Si41": 0.03, "Si48": 0.03, "Si49": 0.54, "mean of all atoms": 0.04}, "gap_eV": {"r²SCAN+rVV10": 1.0, "HSE06-D3(BJ)": 1.4}, "dipole_e_Å": -0.81}, {"state": "the surface after the step", "is": "a minimum", "bonded_neighbours_Å": {"Si41": "Si37 2.35, Si34 2.37, Si50 2.47", "Si48": "Si36 2.35, Si33 2.37, Si56 2.47"}, "loewdin_charges_e": {"Si41": 0.03, "Si48": 0.03, "mean of all atoms": 0.04}, "gap_eV": {"r²SCAN+rVV10": 0.99, "HSE06-D3(BJ)": 1.4}, "band_edges_from_the_vacuum_eV": {"r²SCAN+rVV10": {"highest_filled": -6.25, "lowest_empty": -5.26}, "HSE06-D3(BJ)": {"highest_filled": -6.58, "lowest_empty": -5.18}}, "dipole_e_Å": -0.63}, {"state": "the leaving gas", "is": "a molecule of SiCl₂", "bonded_neighbours_Å": {"Si49": "Cl73 2.08, Cl81 2.08"}, "loewdin_charges_e": {"Si49": 0.6, "mean of all atoms": 0.06}, "homo_lumo_gap_eV": {"r²SCAN+rVV10": 3.3, "HSE06-D3(BJ)": 4.12}}]}, "structures": {"about": "Positions in Å of the reacting groups and the atoms that hold them, with the vacuum along +z. The minima and saddles are r²SCAN+rVV10's. The slab is periodic in its plane, so two bonded atoms may be printed a cell apart.", "the path's start": "Si33 0.06 5.39 12.54; Si34 2.68 8.23 12.35; Si36 2.80 2.68 12.29; Si37 5.35 5.47 12.30; Si41 4.10 6.95 13.67; Si48 1.58 3.98 13.81; Si49 2.93 5.52 15.09; Si50 5.95 7.79 14.90; Si56 0.59 2.17 14.97; Cl73 1.40 6.05 16.33; Cl81 4.51 5.48 16.48; Cl82 3.64 2.68 16.48", "the saddle": "Si33 0.03 5.42 12.46; Si34 2.72 8.12 12.48; Si36 2.75 2.79 12.28; Si37 5.33 5.43 12.31; Si41 3.90 6.54 13.84; Si48 1.66 4.28 13.74; Si49 3.69 5.94 17.12; Si50 5.82 7.63 14.88; Si56 0.65 2.38 14.90; Cl73 1.89 5.50 18.06; Cl81 5.04 5.61 18.67; Cl82 3.83 3.46 16.31", "the path's end": "Si33 0.02 5.45 12.45; Si34 2.71 8.13 12.45; Si36 2.76 2.79 12.26; Si37 5.36 5.39 12.26; Si41 3.83 6.46 13.70; Si48 1.69 4.32 13.70; Si49 1.87 5.55 18.20; Si50 5.72 7.47 14.93; Si56 0.67 2.42 14.92; Cl73 0.20 5.54 19.44; Cl81 3.42 5.50 19.59; Cl82 4.18 4.00 16.22"}, "notes_on_the_results": {"doubts": ["The layer is crowded, with a Cl of the reacting atom 2.93 Å from another atom's, and the energies include that strain or its relief."]}, "run_times": ["search for the lowest product with the learned potential PET-MAD and D3(BJ), 2 runs (82 atoms): 96 to 233 s each on 16 vCPUs (AMD EPYC, Intel Xeon).", "r²SCAN+rVV10 relaxation, with the learned potential PET-MAD choosing the steps, 7 runs (79 to 82 atoms): 18 to 181 s each on 16 vCPUs (AMD EPYC, Intel Xeon).", "r²SCAN+rVV10 single point, with a search for lower electronic states, 11 runs (79 to 82 atoms): 46 to 228 s each on 16 vCPUs (AMD EPYC, Intel Xeon).", "r²SCAN+rVV10 relaxation of a molecule in the DFT code, with the learned potential PET-MAD choosing the steps, 3 runs (2 to 3 atoms): 10 to 26 s each on 8 vCPUs (AMD EPYC).", "r²SCAN+rVV10 single point of a molecule in the DFT code, with a search for lower electronic states, 3 runs (2 to 3 atoms): 13 to 42 s each on 8 vCPUs (AMD EPYC).", "relaxations with the learned potential PET-MAD and D3(BJ) (82 atoms): 205 s on 8 vCPUs (AMD EPYC).", "search for the step's paths with the learned potential PET-MAD and D3(BJ), 2 runs (82 atoms): 1,468 to 2,887 s each on 16 vCPUs (AMD EPYC).", "starts for a second search with the learned potential PET-MAD and D3(BJ), 2 runs (82 atoms): 203 to 257 s each on 8 vCPUs (AMD EPYC).", "searches for saddles and their ends with a learned potential, and not DFT, 2 runs (82 atoms): 32 to 45 s each on one shared H100.", "r²SCAN+rVV10 search for saddles and their ends in the DFT code, with the learned potential PET-MAD choosing the steps, 2 runs (82 atoms): 1,302 to 1,678 s each on 16 vCPUs (AMD EPYC).", "first guesses at the step's saddles with the learned potential PET-MAD and D3(BJ) (82 atoms): 188 s on 16 vCPUs (AMD EPYC).", "relaxations with a learned potential, and not DFT (79 atoms): 9 s on one shared H100.", "checks of the proposed structures with the learned potential PET-MAD and D3(BJ) (82 atoms): 23 s on 8 vCPUs (AMD EPYC).", "rev-vdW-DF2 single point of a molecule in the DFT code, with a search for lower electronic states, 2 runs (3 atoms): 19 to 21 s each on 8 vCPUs (AMD EPYC).", "RPBE single point of a molecule in the DFT code, with a search for lower electronic states, 2 runs (3 atoms): 10 to 14 s each on 8 vCPUs (AMD EPYC).", "HSE06-D3(BJ) single point of a molecule in the DFT code, with a search for lower electronic states, 2 runs (3 atoms): 22 to 23 s each on 8 vCPUs (AMD EPYC).", "rev-vdW-DF2 single point, with a search for lower electronic states, 2 runs (79 to 82 atoms): 37 to 92 s each on 16 vCPUs (AMD EPYC, Intel Xeon).", "RPBE single point, with a search for lower electronic states, 2 runs (79 to 82 atoms): 27 to 64 s each on 16 vCPUs (AMD EPYC).", "HSE06-D3(BJ) single point, with a search for lower electronic states, 2 runs (79 to 82 atoms): 15 to 20 s each on one H200.", "r²SCAN+rVV10 force constants by finite differences in the DFT code, 5 runs (79 to 82 atoms): 416 to 603 s each on 16 vCPUs (AMD EPYC).", "r²SCAN+rVV10 force constants by finite differences in the DFT code, 2 runs (3 atoms): 54 to 61 s each on 8 vCPUs (AMD EPYC).", "rev-vdW-DF2 single points on 3 structures in the DFT code, with a search for lower electronic states (82 atoms): 246 s on 16 vCPUs (AMD EPYC).", "RPBE single points on 3 structures in the DFT code, with a search for lower electronic states (82 atoms): 192 s on 16 vCPUs (AMD EPYC).", "HSE06-D3(BJ) single points on 3 structures in the DFT code, with a search for lower electronic states (82 atoms): 39 s on one H200."]}